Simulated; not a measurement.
{"series": "Pb adatoms on faces of Fe", "what_changes": "the face", "about": "These values are gathered from the members' own records, and the series may have further members that aren't given here. A pair of members is compared in the methods that have both. The methods disagree on it if two put it in opposite orders, each by more than any stated margin, and it's otherwise too close to tell if one is within that margin. Signs are counted likewise. A percentage is null where the mean size is within the margin. Agreement between methods doesn't show that they're right.", "quantities": [{"quantity": "barrier for hopping, in the easiest direction, in eV", "methods_and_checks": ["Plane-wave PAW in the DFT code. Sites and paths were searched on a learned potential that was corrected to each member's first method, and were converged in every semilocal one, while any hybrid's values are single points. A barrier for hopping is the highest saddle on the lowest route that was found from the adatom's lowest site to a copy of it, less that site's energy. On flat faces, mostly of metals, r²SCAN+rVV10's barriers have a median error of 26% against 87 measurements, which misses our mark of 20%."], "members": [{"member": "Fe(100)", "RPBE": 0.381, "r²SCAN+rVV10": 0.767}, {"member": "Fe(110)", "RPBE": 0.073, "r²SCAN+rVV10": 0.093}], "agreement": {"margin": 0.02, "r²SCAN+rVV10 against RPBE": {"on_each_member's_sign": {"agree": 2, "disagree": 0}, "on_each_pair's_order": {"agree": 1, "disagree": 0}, "mean_difference": 0.203, "mean_absolute_difference_as_percent_of_the_mean_size": 89.4, "mean_absolute_difference_in_changes_between_members_as_percent_of_their_mean_size": 118.8}}}, {"quantity": "adsorption energy, in eV", "methods_and_checks": ["Plane-wave PAW in the DFT code. Sites and paths were searched on a learned potential that was corrected to each member's first method, and were converged in every semilocal one, while any hybrid's values are single points. An adsorption energy is from the clean slab and the free atom, and is negative where the atom binds. Against 26 measured adsorption energies of metal atoms, nearly all on metals, r²SCAN+rVV10's median error is 26% (0.53 eV; always guessing the measured median gives 15%), and it binds too strongly in 21. That misses our mark of 10%."], "members": [{"member": "Fe(100)", "RPBE": -3.205, "r²SCAN+rVV10": -3.951}, {"member": "Fe(110)", "RPBE": -3.474, "r²SCAN+rVV10": -4.135}], "agreement": {"margin": 0.02, "r²SCAN+rVV10 against RPBE": {"on_each_member's_sign": {"agree": 2, "disagree": 0}, "on_each_pair's_order": {"agree": 1, "disagree": 0}, "mean_difference": -0.703, "mean_absolute_difference_as_percent_of_the_mean_size": 21.1, "mean_absolute_difference_in_changes_between_members_as_percent_of_their_mean_size": 31.6}}}]}